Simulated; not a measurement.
{"formula": "Y2Cu3AuAl4", "space_group": "P-4m2", "property": "electric field gradients and quadrupole couplings", "method": {"name": "r²SCAN", "program": "dft", "known_error": "These runs use's own PAW data, which differ from the ground state's."}, "notes": ["The gradients are for atoms at rest. Vzz is the tensor's principal value of largest size. A coupling is the size of eQVzz/h, for the isotope's tabulated quadrupole moment Q (Stone, IAEA, INDC(NDS)-0833, 2021). A site's number counts its element's sites in the structure's order.", "Spin–orbit coupling is left out, which can move the gradients at and beside Au. In our tests it moved some heavy elements' by next to nothing, and Bi's in Bi₂Se₃ by over half."], "caution": "Some of these results are doubtful; see the notes after them.", "structure": {"cell": {"a": 4.155, "c": 10.21}, "sites": [["Y", "2g", 0, 0.5, 0.2547], ["Cu", "1a", 0, 0, 0], ["Cu", "2g", 0, 0.5, 0.6295], ["Au", "1b", 0.5, 0.5, 0], ["Al", "1c", 0.5, 0.5, 0.5], ["Al", "1d", 0, 0, 0.5], ["Al", "2g", 0, 0.5, 0.8619]], "relaxed_in": "r²SCAN", "starting_structure": "a calculated one from the Alexandria database"}, "values": {"sites": {"Y": {"Vzz_1e21_V_per_m2": 2.84, "asymmetry": 0.17}, "Cu1": {"Vzz_1e21_V_per_m2": -1.21, "asymmetry": 0.0, "isotope": "63Cu", "quadrupole_coupling_size_MHz": 6.42, "highest_NQR_line_MHz": 3.21}, "Cu2": {"Vzz_1e21_V_per_m2": 1.84, "asymmetry": 0.0, "isotope": "63Cu", "quadrupole_coupling_size_MHz": 9.78, "highest_NQR_line_MHz": 4.89}, "Au": {"Vzz_1e21_V_per_m2": -11.6, "asymmetry": 0.0, "Vzz_axis": "along c", "isotope": "197Au", "quadrupole_coupling_size_MHz": 153, "highest_NQR_line_MHz": 76.7}, "Al1": {"Vzz_1e21_V_per_m2": -0.63, "asymmetry": 0.0, "isotope": "27Al", "quadrupole_coupling_size_MHz": 2.25, "highest_NQR_line_MHz": 0.675}, "Al2": {"Vzz_1e21_V_per_m2": -0.57, "asymmetry": 0.0, "isotope": "27Al", "quadrupole_coupling_size_MHz": 2.03, "highest_NQR_line_MHz": 0.608}, "Al3": {"Vzz_1e21_V_per_m2": 0.35, "asymmetry": 0.88, "isotope": "27Al", "quadrupole_coupling_size_MHz": 1.24, "highest_NQR_line_MHz": 0.335}}}, "ground_state": {"method": "r²SCAN", "program": "dft", "energy_above_hull_meV_per_atom": 57, "magnetic_order": "none"}, "notes_on_the_results": {"notes": ["By Löwdin's projections in the DFT code, Au's d orbitals hold 9.57 electrons, and dxy + dx²−y² − (dxz + dyz)/2 − dz² is +0.02, with z along the axis of Vzz. These counts move charge from anions to cations, so they compare only between sites with like neighbours, and to about 0.03 electron. A positive imbalance makes Vzz more positive, but uneven p orbitals, which aren't counted, often outweigh it.", "The gradient at Au is less sure than the known error says. Those of linear gold(I) were 11 to 38% too small, and those of square-planar gold(III) up to 1.9 mm/s off, most of all where the measured one is near zero.", "At Y, Cu1, Cu2, Al1, Al2 and Al3, a coarser mesh of k-points may change the gradient by up to a quarter, or by 0.04 × 10²¹ V/m² where it is small.", "Where the asymmetry is near 1, Vzz's sign and axis say little."]}, "run_times": {"this_property": ["r²SCAN single point with electric field gradients (10 atoms, 2,250 k-points): 73 s on 4 vCPUs (Intel Xeon).", "r²SCAN single point with electric field gradients on a coarser k-mesh as a check (10 atoms, 1,024 k-points): 39 s on 4 vCPUs (Intel Xeon).", "r²SCAN single point (10 atoms, 486 k-points): 36 s on 4 vCPUs (AMD EPYC).", "Together these used 9.9 vCPU-minutes."]}}